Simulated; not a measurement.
{"title": "The residual resistivity of NiSi (MnP type) with F on sites of Si, 12.0 for each 100 of all its sites, which is 24% of its Si sites", "composition, at.%": {"Ni": 50.0, "Si": 38.0, "F": 12.0}, "the perfect crystal": "NiSi (MnP type), Pnma (62)", "series": ["The residual resistivity of NiSi (MnP type) with F on sites of Si", "The residual resistivity of NiSi (MnP type) with defects, about 12 for each 100 of all the crystal's sites", "The residual resistivity of silicides with F on sites of Si, about 12 for each 100 of all the crystal's sites"], "method": "The Kubo–Greenwood formula, summed by our own script on the levels and velocities of plane-wave PAW DFT in VASP 6.6.1, in r²SCAN, PBEsol and LDA, all on structures that PBEsol relaxed at 520 eV on 2×2×2 k-points. Each method has one self-consistent run on each cell, on 8 other inequivalent k-points, at 400 eV, with a Gaussian smearing of 0.1 eV and the PBE PAW datasets F, Si and Ni. These cells have no spin, since PBEsol, begun with parallel moments, had kept none over 0.15 μB by the end of its relaxation, though its iterations can lose weak ones. A periodic cell conducts perfectly by itself, so each one's conductivity, as a mean over directions, was summed with an added scattering rate η of 0.1 to 0.5 eV (a Lorentzian's half width), and fitted to 1/(ρ + aη) + cη. The result is the cells' mean ρ, and the extrapolation is our own. The atoms are at rest, so it leaves out phonons, as well as grain boundaries, surfaces, spin–orbit coupling and localisation beyond the cell.", "structures found by": "Three supercells of different shapes each had 96 Ni and 96 Si sites. In each, 23 random Si atoms were replaced by F. Each cell was shaken and relaxed on the learned potential PET-MAD, and PBEsol then relaxed its atoms and its cell. The disorder is frozen in, and wasn't annealed. We didn't calculate whether the crystal would hold so much, or would hold it in this form, so a real film may instead have other defects, clusters or a second phase.", "our tests": "We compared about 680 of our results with about 3 defects for each 100 sites, in PBEsol, with the dilute limit by another method and program, which they needn't match exactly. In hosts with ample carriers, about 530 defects with no spin gave a median of 0.99 times that limit, with four fifths between 0.78 and 1.22 times, and all between 0.3 and 2.5. Another 70 weak scatterers, whose limit is under 5 µΩ·cm, gave 0.8 to 2.3 times, and 34 that were run with spin 0.2 to 1.9. In semimetals and other hosts with few carriers, 46 gave 0.1 to 3.3 times. That leaves out the cases that we call unresolved and ten whose guests lay in another place, and no larger amount was compared. The functionals share these errors, so their spread is no bound on them.", "lab check": "This method narrowly passed its lab check on crystals. r²SCAN (or PBEsol, for three with moments) was off by a factor of 1.32 on average, where our limit for passing is 1.35, against the measured residual resistivities of 21 crystals with 2 to 26% of vacancies or solutes. It gave 0.6 to 1.3 times the measured value, but 3.5 times for one nitride whose perfect crystal is unstable. It put in the right order all ten pairs that differ only in amount, and whose measured values differ by over 20%. None had interstitials or exchanged atoms, and none was of NiAl, TiN, Ru, Mo, Rh or Ir.", "doubts": ["Some of these results are doubtful; see the notes after them."], "results": {"r²SCAN": {"the residual resistivity, in µΩ·cm": 217, "the same from each cell alone, µΩ·cm": [236, 198, 216], "the same from η of 0.2 to 0.6 eV, µΩ·cm": 216, "the same for the perfect crystal, which should give zero, µΩ·cm": 0.9, "states at the Fermi level, per eV and atom": 0.37, "the perfect crystal's states there": 0.26}, "PBEsol": {"the residual resistivity, in µΩ·cm": 201, "the same from each cell alone, µΩ·cm": [216, 183, 203], "the same from η of 0.2 to 0.6 eV, µΩ·cm": 200, "the same for the perfect crystal, which should give zero, µΩ·cm": 0.9, "states at the Fermi level, per eV and atom": 0.4, "the perfect crystal's states there": 0.27}, "LDA": {"the residual resistivity, in µΩ·cm": 198, "the same from each cell alone, µΩ·cm": [213, 181, 200], "the same from η of 0.2 to 0.6 eV, µΩ·cm": 197, "the same for the perfect crystal, which should give zero, µΩ·cm": 0.9, "states at the Fermi level, per eV and atom": 0.4, "the perfect crystal's states there": 0.27}}, "the methods' range, as % of their mean": 9, "the resistivity over the number of defects for each 100 of all the sites, µΩ·cm": {"r²SCAN": 18, "PBEsol": 17, "LDA": 17}, "each element's rough share of the states at the Fermi level within the atoms' spheres, in r²SCAN, %": {"Ni": 85, "Si": 11, "F": 4}, "the relaxed cells, in PBEsol": {"density, g/cm³": 5.94, "the perfect crystal's density, g/cm³": 6.09, "swelling over the perfect crystal with as many sites, % by volume (unsure by 0.5 points or more)": -0.1, "the largest principal strain of any cell against the perfect crystal, at equal volumes, % (unsure by up to 2 points)": 7.3, "rms move of the atoms from their sites, Å": 0.38, "shortest and typical distance from an atom of the first element to the nearest of the second, Å": {"F–F": [2.37, 2.59], "F–Si": [1.64, 2.83], "F–Ni": [1.87, 2.01], "Si–Si": [2.43, 2.57], "Si–Ni": [2.15, 2.24], "Ni–Ni": [2.35, 2.58]}}, "the first cell": {"vectors, Å": [[-0.021, 6.164, -11.781], [-10.495, -6.068, -5.857], [-10.513, 6.106, 5.842]], "atoms, Å": [["F", -11.64, 0.67, -3.47], ["F", -14.47, 1.07, 0.83], ["F", -13.09, 8.2, -9.09], ["F", -12.86, 2.68, -9.03], ["F", -11.31, 3.81, 2.61], ["F", -9.71, 0.94, -11.8], ["F", -6.41, 2.63, -6.66], ["F", -9.57, 2.33, -2.84], ["F", -6.29, 2.28, -0.53], ["F", -9.4, 8.52, -8.46], ["F", -6.66, 5.16, -6.38], ["F", -8.54, 3.67, -5.57], ["F", -9.05, 4.9, 3.41], ["F", -8.88, 8.42, -2.3], ["F", -17.39, 2.52, -6.22], ["F", -17.06, 5.17, -6.0], ["F", -4.13, 2.26, -2.16], ["F", -11.81, -3.38, -6.54], ["F", -13.44, 2.78, -13.94], ["F", -11.69, 2.47, -11.56], ["F", -11.62, -0.83, -5.73], ["F", -15.29, 2.48, -8.18], ["F", -16.97, 3.77, -3.64], ["Si", -14.77, 0.77, -5.56], ["Si", -14.08, 2.21, -2.64], ["Si", -11.55, 2.32, -0.39], ["Si", -11.41, 8.27, -6.19], ["Si", -12.15, 6.79, -9.01], ["Si", -14.87, 4.08, -11.36], ["Si", -14.04, 5.38, -8.45], ["Si", -11.22, 4.93, -6.02], ["Si", -14.73, 3.81, -5.39], ["Si", -14.19, 5.38, -2.59], ["Si", -11.56, 5.33, -0.32], ["Si", -12.18, 3.86, -3.43], ["Si", -14.88, 3.81, 0.24], ["Si", -3.45, -1.15, -2.75], ["Si", -11.42, 11.42, -6.28], ["Si", -14.8, 6.85, -5.71], ["Si", -3.65, 2.29, -8.48], ["Si", -11.44, 8.39, -0.51], ["Si", -12.11, 6.95, -3.27], ["Si", -9.52, -2.27, -5.38], ["Si", -8.79, -0.67, -2.47], ["Si", -6.18, 5.37, -12.21], ["Si", -6.94, -2.28, -3.37], ["Si", -8.87, 2.34, -8.52], ["Si", -7.05, 0.75, -9.27], ["Si", -9.48, 0.99, -5.46], ["Si", -6.77, 0.8, -3.26], ["Si", -9.44, 0.85, 0.18], ["Si", -6.12, 8.52, -6.61], ["Si", -6.9, 7.13, -9.34], ["Si", -9.58, 3.96, -11.25], ["Si", -8.76, 5.5, -8.53], ["Si", -6.81, 3.92, -9.4], ["Si", -8.72, 5.3, -2.48], ["Si", -6.41, 5.38, -0.42], ["Si", -6.8, 3.72, -3.34], ["Si", -9.54, 3.82, 0.25], ["Si", -16.77, 5.64, -12.05], ["Si", -6.6, 3.54, 2.46], ["Si", -9.36, 6.89, -5.47], ["Si", -6.86, 6.91, -3.44], ["Si", -9.32, 6.86, 0.44], ["Si", -19.47, 2.35, -2.5], ["Si", -16.84, 2.32, -0.39], ["Si", -17.67, 0.79, -3.39], ["Si", -9.42, 9.89, -5.43], ["Si", -19.4, 5.49, -8.47], ["Si", -17.46, 4.0, -9.26], ["Si", -4.5, 0.93, -5.56], ["Si", -1.76, 0.75, -3.3], ["Si", -4.15, 0.74, 0.31], ["Si", -12.25, 0.86, -15.22], ["Si", -4.33, 3.78, -11.35], ["Si", -3.62, 5.37, -8.51], ["Si", -11.61, -0.56, -12.1], ["Si", -1.63, 3.73, -9.25], ["Si", -4.17, 3.85, -5.42], ["Si", -14.01, -0.59, -8.38], ["Si", -12.28, -2.25, -9.31], ["Si", -14.9, -2.37, -5.3], ["Si", -14.08, -0.39, -2.62], ["Si", -11.48, 5.56, -12.09], ["Si", -12.31, -2.36, -3.22], ["Si", -4.49, 6.77, -5.68], ["Si", -11.42, 2.4, -6.38], ["Si", -12.24, 1.07, -8.98], ["Si", -9.74, -5.22, -5.47], ["Si", -8.97, 2.43, -14.29], ["Si", -6.19, 2.27, -12.28], ["Si", -17.43, 7.01, -9.13], ["Si", -9.78, -2.12, -11.25], ["Si", -8.96, -0.84, -8.53], ["Si", -6.25, -0.74, -6.34], ["Ni", -15.94, 0.86, -1.91], ["Ni", -13.15, 2.28, -4.81], ["Ni", -10.34, 3.09, -4.56], ["Ni", -13.36, 0.93, -0.9], ["Ni", -15.64, 6.91, -7.8], ["Ni", -12.89, 3.35, 1.15], ["Ni", -10.39, 2.2, 1.59], ["Ni", -12.87, 6.59, -6.83], ["Ni", -15.73, 4.29, -7.53], ["Ni", -13.16, 5.42, -10.54], ["Ni", -10.48, 5.69, -10.02], ["Ni", -13.1, 3.96, -6.9], ["Ni", -15.75, 3.71, -1.85], ["Ni", -13.16, 5.47, -4.69], ["Ni", -10.48, 5.51, -3.93], ["Ni", -13.14, 3.82, -1.27], ["Ni", -5.24, 3.87, -13.59], ["Ni", -13.37, 5.65, 0.97], ["Ni", -10.48, 5.48, 1.69], ["Ni", -13.09, 9.86, -6.9], ["Ni", -5.28, 0.8, -7.77], ["Ni", -13.22, 8.31, -4.8], ["Ni", -10.4, 8.36, -4.03], ["Ni", -13.17, 6.91, -1.2], ["Ni", -10.49, 4.04, -13.55], ["Ni", -7.9, -0.6, -4.73], ["Ni", -5.31, -0.83, -4.13], ["Ni", -7.9, 3.85, -12.89], ["Ni", -10.39, 0.87, -7.72], ["Ni", -7.84, 2.39, -10.7], ["Ni", -5.34, 2.14, -10.02], ["Ni", -7.93, 0.6, -7.12], ["Ni", -10.56, 0.78, -1.79], ["Ni", -7.38, 2.02, -4.92], ["Ni", -5.04, 2.38, -3.95], ["Ni", -7.63, 0.77, -1.18], ["Ni", -10.47, 6.52, -7.47], ["Ni", -7.83, 2.39, 0.89], ["Ni", -4.82, 8.19, -9.69], ["Ni", -7.98, 7.33, -7.3], ["Ni", -10.54, 3.91, -8.01], ["Ni", -7.88, 5.53, -10.74], ["Ni", -5.29, 5.51, -10.03], ["Ni", -7.79, 3.89, -7.42], ["Ni", -10.54, 3.97, -1.82], ["Ni", -7.82, 5.36, -4.61], ["Ni", -5.21, 5.34, -4.03], ["Ni", -7.75, 3.7, -1.24], ["Ni", -10.44, 9.85, -7.41], ["Ni", -7.88, 5.05, 1.22], ["Ni", -15.91, -0.6, -4.08], ["Ni", -7.71, 10.1, -7.03], ["Ni", -10.46, 6.72, -1.69], ["Ni", -7.72, 8.46, -4.94], ["Ni", -15.83, 2.36, -10.22], ["Ni", -7.77, 6.98, -1.3], ["Ni", -10.56, 6.9, 4.05], ["Ni", -18.59, 2.59, -4.57], ["Ni", -15.77, 2.12, -4.14], ["Ni", -18.44, 0.85, -1.11], ["Ni", -10.59, -1.99, -13.45], ["Ni", -18.54, 5.61, -10.66], ["Ni", -15.87, 5.49, -9.88], ["Ni", -18.54, 4.06, -7.07], ["Ni", -4.97, 0.4, -1.88], ["Ni", -2.62, 2.17, -4.87], ["Ni", -0.12, 2.2, -4.06], ["Ni", -2.54, 0.26, -1.22], ["Ni", -5.38, 6.66, -7.72], ["Ni", -13.02, -3.76, -4.99], ["Ni", -10.61, -3.67, -3.94], ["Ni", -13.19, 0.73, -13.01], ["Ni", -5.1, 3.86, -7.77], ["Ni", -2.65, 5.25, -10.64], ["Ni", -10.58, -0.76, -15.79], ["Ni", -2.62, 3.79, -7.06], ["Ni", -5.15, 4.05, -1.71], ["Ni", -13.23, -0.39, -10.55], ["Ni", -10.78, -0.58, -9.87], ["Ni", -13.23, -2.17, -7.09], ["Ni", -15.74, 4.34, -13.54], ["Ni", -13.34, -0.86, -4.69], ["Ni", -10.37, -0.7, -4.08], ["Ni", -13.21, 4.45, -12.83], ["Ni", -15.72, 0.62, -7.64], ["Ni", -13.51, 2.29, -11.02], ["Ni", -10.31, 2.1, -10.13], ["Ni", -12.91, 0.67, -6.81], ["Ni", -10.61, 0.8, -13.69], ["Ni", -8.01, -3.89, -4.69], ["Ni", -15.87, 2.36, 1.73], ["Ni", -7.97, 0.97, -12.94], ["Ni", -10.51, -2.22, -7.7], ["Ni", -8.05, -0.85, -10.57], ["Ni", -15.75, 5.54, -4.17], ["Ni", -7.97, -2.22, -6.91]]}, "notes_on_the_results": {"doubts": ["In the relaxation up to 12% of a cell's atoms on sites moved by over 0.6 Å, so the lattice has partly rebuilt itself, and the name says only how it began.", "A cell changed its shape by 7%, which a film's surroundings might not allow.", "A relaxation stopped early, with forces of up to 0.24 eV/Å and pressures of up to 0.3 GPa."]}, "run_times": ["relaxations with the learned potential PET-MAD, and not DFT, 4 runs (192 atoms): 35 to 88 s each on 4 vCPUs (AMD EPYC, Intel Xeon).", "PBEsol test for moments, in VASP, 4 runs (192 atoms): 892 to 1,813 s each on 32 vCPUs (AMD EPYC, Intel Xeon).", "PBEsol relaxation, in VASP, 11 runs (192 atoms): 3,182 to 9,134 s each on 32 vCPUs (AMD EPYC, Intel Xeon).", "r²SCAN single point with optical matrix elements, in VASP, 6 runs (192 atoms): 1,373 to 3,743 s each on 32 vCPUs (AMD EPYC, Intel Xeon).", "PBEsol single point with optical matrix elements, in VASP, 6 runs (192 atoms): 1,057 to 2,530 s each on 32 vCPUs (AMD EPYC, Intel Xeon).", "LDA single point with optical matrix elements, in VASP, 6 runs (192 atoms): 983 to 2,947 s each on 32 vCPUs (AMD EPYC)."]}